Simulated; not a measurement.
{"formula": "AgCdF6", "space_group": "P-1", "property": "effective masses", "method": {"name": "r²SCAN without spin–orbit coupling or phonons, as the bare bands' conductivity masses, averaged over each edge's carriers at 300 K", "program": "The DFT code and BoltzTraP2 26.3.1"}, "notes": ["A carrier's mass is the harmonic mean over directions.", "The distance to the next band is the least at one k-point, among the states within 0.1 eV of the edge.", "The moments are held in their order, which a real crystal may have lost at 300 K. Another order, even of nearly the same energy, can halve or double a heavy mass.", "The remaining notes are on the crystal's structure and ground state.", "r²SCAN can choose the wrong magnetic order, or give one to a crystal that really has none."], "caution": "Some of these results are doubtful; see the notes after them.", "values": {"electron_mass_mₑ": 5.2, "electron_masses_by_direction_mₑ": {"at 16° from the normal to the ab plane": 3.1, "at 13° from b": 4.4, "at 8° from the normal to the bc plane": 30}, "electron_density_of_states_mass_mₑ": 9.1, "effective_density_of_conduction_states_at_300_K_per_cm3": 6.9e+20, "distance_to_the_next_conduction_band_of_its_spin_eV": 0.2, "hole_mass_mₑ": 4.5, "hole_masses_by_direction_mₑ": {"at 21° from [1−11]": 2.3, "at 15° from [1−1−1]": 7.2, "at 3° from [11−1]": 11}, "hole_density_of_states_mass_mₑ": 4.2, "effective_density_of_valence_states_at_300_K_per_cm3": 2.1e+20, "distance_to_the_next_valence_band_of_its_spin_eV": 0.85}, "structure": {"cell": {"a": 5.009, "b": 5.172, "c": 5.686, "alpha": 65.5, "beta": 63.89, "gamma": 61.99}, "sites": [["Ag", "1a", 0, 0, 0], ["Cd", "1h", 0.5, 0.5, 0.5], ["F", "2i", 0.0647, 0.7776, 0.7666], ["F", "2i", 0.2338, 0.5989, 0.2448], ["F", "2i", 0.39, 0.0748, 0.7664]], "relaxed_in": "r²SCAN", "starting_structure": "a calculated one from the Alexandria database"}, "ground_state": {"method": "r²SCAN", "program": "dft", "energy_above_hull_meV_per_atom": 29, "magnetic_order": "antiferromagnetic"}, "notes_on_the_results": {"notes": ["The gap of these bands, 0.52 eV, is well under HSE06's, 1.84, so their edges may be other states than the real ones, or have other shapes.", "The magnetic cell is twice as large as the crystal's primitive cell. That folds the bands, so the next band can be the same one, brought from another wavevector.", "The remaining notes are on the crystal's structure and ground state.", "Without a U, the gap in r²SCAN of a compound with moments on an open d shell can be several times too narrow."], "on_the_method": {"known_error": "We have no test on magnets or on bands as narrow as its electrons' and holes', whose masses depend strongly on the functional, and whose real carriers often hop as small polarons."}}, "run_times": {"this_property": ["r²SCAN single point with band energies, 6 runs (16 atoms, 192 k-points, spin-polarised): from 12 s (bands at 86 k-points) to 1.8 min (bands at 320 k-points) on 16 vCPUs, summing to 5.5 min.", "BoltzTraP2, band interpolation and Boltzmann transport (16 atoms, 8 bands, 459 irreducible k-points): 10 s on 4 vCPUs (AMD EPYC).", "Together these used 89 vCPU-minutes."]}}